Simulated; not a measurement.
{"material": "SrHfO₃/BaHf₀.₇₅Ti₀.₂₅O₃ on BaHf₀.₇₅Ti₀.₂₅O₃(001)", "family": "junctions of perovskite oxides", "design": {"substrate": "BaHf0.75Ti0.25O3", "face": "001", "first": "SrHfO3", "second": "BaHf0.75Ti0.25O3"}, "junction": "SrHfO₃/BaHf₀.₇₅Ti₀.₂₅O₃ on BaHf₀.₇₅Ti₀.₂₅O₃(001)", "structure": "perovskite", "substrate": "BaHf₀.₇₅Ti₀.₂₅O₃", "face": "(001)", "method": {"program": "dft", "version": "0.2.0 for most permittivities and relaxations of superlattices", "settings": "PAW at 520 eV. Each layer is relaxed in r²SCAN as a strained bulk crystal. Its band edges are those of a dielectric-dependent hybrid, which is PBE0 with its share of exact exchange set once to the inverse of the layer's electronic permittivity in r²SCAN. r²SCAN adds the shifts from a finer k-mesh and from spin–orbit coupling. The potentials at the atoms of an r²SCAN superlattice line up the two layers, whose middles are held while the interfaces relax, and the barriers are the mean of its two interfaces'."}, "check_against_measurements": {"summary": "The barrier for holes was compared with five measured junctions (Schafranek et al., 2011; Treske et al., 2015; Baniecki et al., 2017; Kim et al., 2019; Hoffmann et al., 2026), which are too few for a verdict. Two of the five are photoemission values that their authors think 0.3 and 0.4 eV too small, and two more junctions were left out since laboratories disagree. Its mean error was 0.58 eV in a value, more than the measured values' mean size of 0.34 eV, and 0.43 eV in a change between two junctions, which beats predicting no change (0.73 eV) only through one of the five. Two barriers calculated as 1.1 eV were measured as 0.16 and 0.30 eV, and one calculated as −0.54 eV as 0.15 eV. HSE06, which hadn't been chosen beforehand, did better on the same five, with 0.37 eV in a value and 0.16 eV in a change. The barrier for electrons did worse than predicting no change, with a mean error of 1.2 eV on six junctions, whose values were derived from valence offsets and gaps, or from tunnelling fits that their authors call underestimates (Kim et al., 2017 and 2019; Cho et al., 2021). Alloys and the gaps are unchecked.", "properties": {"barrier for holes": {"bar": "missed, with too few cases, an error in a change of 0.43 eV, against a bar of 0.35 and 0.73 for predicting no change, and an error in a value of 0.58 eV, against a bar of 0.17", "least_change_taken_as_resolved": "0.75 eV"}}, "failed": {"barrier for electrons": "an error in a change of 0.83 eV, against a bar of 0.13 and 0.27 for predicting no change"}}, "warnings": "An alloy is one small ordered cell, the interfaces are undoped, and the atoms don't vibrate. Whether a layer could be grown, or would relax its strain, separate or take another structure, is untested. Each bulk layer keeps a centre of inversion, so a ferroelectric is calculated unpolarised. The superlattice's free planes can polarise. In five junctions with a titanate, barring their moves in the plane changed the r²SCAN line-up by up to 0.05 eV. Relaxed in the DFT code's r²SCAN, eleven alloys' lattice constants lay from 0.1% below to 0.8% above the interpolated ones, so an alloy's strains can be out by that much. Two B cations in equal amounts are in rock-salt order, whose gap may be far from a random alloy's. The layers share an AO plane at one interface and a BO₂ plane at the other, and the barriers are the mean of the two. Those planes leave no charge even where the cations' valences differ, so any electron gas is left out.", "definitions": "The barrier for electrons is the second layer's conduction edge less the first's, and that for holes is the first's valence edge less the second's. Of the four methods, the last is the result, and the only one that the check against measurements speaks of. The substrate only sets the lattice in the plane. Strain is positive under tension, against a lattice that in an alloy is interpolated linearly between calculated ones.", "barriers_from_the_first_layer_into_the_second_eV": {"r²SCAN": {"electrons": -1.688, "holes": -0.162}, "HSE06": {"electrons": -1.625, "holes": -0.167}, "dielectric-dependent hybrid": {"electrons": -1.736, "holes": -0.358}, "that hybrid with spin–orbit coupling": {"electrons": -1.67, "holes": -0.302}}, "calculated_alignment": "straddling (type I)", "layers": [{"material": "SrHfO₃", "is_an_ordered_model_of_an_alloy": false, "strains_along_the_cell_vectors_in_the_plane_percent": [1.09, 1.09], "principal_strains_in_the_plane_percent": [1.09, 1.09], "strain_along_the_growth_percent": -0.74, "mean_bonds_A": {"Hf–O": 2.091}, "mean_B_O_B_angles_degrees": {"in the plane": 159.4, "across the plane": 156.1}, "electronic_permittivity_r2scan": 4.08, "share_of_exact_exchange": 0.245, "orbitals_of_the_edges_r2scan": {"valence": {"O 2p": 0.98, "Hf 5p": 0.008, "Hf 4f": 0.009}, "conduction": {"O 2p": 0.017, "Hf 5d": 0.964, "Sr 5s": 0.013}}, "gap_eV": {"r²SCAN": 4.746, "HSE06": 5.797, "dielectric-dependent hybrid": 6.511, "that hybrid with spin–orbit coupling": 6.382}, "structure_before_relaxing_A": {"symbols": ["O", "O", "O", "O", "O", "O", "O", "O", "O", "O", "O", "O", "Hf", "Hf", "Hf", "Hf", "Sr", "Sr", "Sr", "Sr"], "cell": [[5.843, 0.0, 0.0], [0.0, 5.843, 0.0], [0.0, 0.0, 8.121006]], "positions": [[1.314675, 1.606825, -0.203029], [4.236175, 1.314675, 0.203029], [1.606825, 4.528325, -0.203029], [4.528325, 4.236175, 0.203029], [0.292144, 0.0, 2.030251], [2.629356, 2.9215, 2.030251], [1.314675, 1.606825, 4.263532], [4.236175, 1.314675, 3.857474], [1.606825, 4.528325, 4.263532], [4.528325, 4.236175, 3.857474], [-0.292144, 0.0, 6.090754], [3.213644, 2.9215, 6.090754], [0.0, 0.0, 0.0], [2.9215, 2.9215, 0.0], [0.0, 0.0, 4.060503], [2.9215, 2.9215, 4.060503], [2.9215, 0.0, 2.030251], [0.0, 2.9215, 2.030251], [2.9215, 0.0, 6.090754], [0.0, 2.9215, 6.090754]]}, "structure_after_relaxing_A": {"symbols": ["O", "O", "O", "O", "O", "O", "O", "O", "O", "O", "O", "O", "Hf", "Hf", "Hf", "Hf", "Sr", "Sr", "Sr", "Sr"], "cell": [[5.843, 0.0, 0.0], [0.0, 5.843, 0.0], [0.0, 0.0, 8.113741]], "positions": [[1.306264, 1.616399, 7.810029], [4.227764, 1.305101, 0.303712], [1.615236, 4.537899, 7.810029], [4.536736, 4.226601, 0.303712], [0.42097, 0.085041, 2.028435], [2.50053, 3.006541, 2.028435], [1.306264, 1.616399, 4.360583], [4.227764, 1.305101, 3.753159], [1.615236, 4.537899, 4.360583], [4.536736, 4.226601, 3.753159], [5.42203, -0.085041, 6.085306], [3.34247, 2.836459, 6.085306], [0.0, -0.0, 0.0], [2.9215, 2.9215, 0.0], [0.0, -0.0, 4.056871], [2.9215, 2.9215, 4.056871], [2.954134, -0.138834, 2.028435], [-0.032634, 2.782666, 2.028435], [2.888866, 0.138834, 6.085306], [0.032634, 3.060334, 6.085306]]}}, {"material": "BaHf₀.₇₅Ti₀.₂₅O₃", "is_an_ordered_model_of_an_alloy": true, "strains_along_the_cell_vectors_in_the_plane_percent": [0.0, 0.0], "principal_strains_in_the_plane_percent": [-0.0, -0.0], "strain_along_the_growth_percent": 0.01, "mean_bonds_A": {"Hf–O": 2.085, "Ti–O": 2.008}, "mean_B_O_B_angles_degrees": {"in the plane": 179.8, "across the plane": 179.9}, "electronic_permittivity_r2scan": 4.68, "share_of_exact_exchange": 0.214, "orbitals_of_the_edges_r2scan": {"valence": {"O 2p": 0.998}, "conduction": {"O 2p": 0.019, "Hf 5d": 0.224, "Ti 3d": 0.755}}, "gap_eV": {"r²SCAN": 2.897, "HSE06": 4.004, "dielectric-dependent hybrid": 4.417, "that hybrid with spin–orbit coupling": 4.409}, "structure_before_relaxing_A": {"symbols": ["O", "O", "O", "O", "O", "O", "O", "O", "O", "O", "O", "O", "Hf", "Hf", "Hf", "Ti", "Ba", "Ba", "Ba", "Ba"], "cell": [[5.843, 0.0, 0.0], [0.0, 5.843, 0.0], [0.0, 0.0, 8.263]], "positions": [[1.314675, 1.606825, -0.206581], [4.236175, 1.314675, 0.206581], [1.606825, 4.528325, -0.206581], [4.528325, 4.236175, 0.206581], [0.292141, 0.0, 2.06575], [2.629359, 2.9215, 2.06575], [1.314675, 1.606825, 4.338081], [4.236175, 1.314675, 3.924919], [1.606825, 4.528325, 4.338081], [4.528325, 4.236175, 3.924919], [-0.292141, 0.0, 6.19725], [3.213641, 2.9215, 6.19725], [0.0, 0.0, 0.0], [2.9215, 2.9215, 0.0], [0.0, 0.0, 4.1315], [2.9215, 2.9215, 4.1315], [2.9215, 0.0, 2.06575], [0.0, 2.9215, 2.06575], [2.9215, 0.0, 6.19725], [0.0, 2.9215, 6.19725]]}, "structure_after_relaxing_A": {"symbols": ["O", "O", "O", "O", "O", "O", "O", "O", "O", "O", "O", "O", "Hf", "Hf", "Hf", "Ti", "Ba", "Ba", "Ba", "Ba"], "cell": [[5.843, 0.0, 0.0], [0.0, 5.843, 0.0], [-6.9e-05, -0.000349, 8.263561]], "positions": [[1.458424, 1.467045, 8.261799], [4.375607, 1.458491, 0.001589], [1.467325, 4.384161, 8.261972], [4.384508, 4.375606, 0.001761], [0.002204, 5.1e-05, 2.077372], [2.919482, 2.921322, 2.136719], [1.497792, 1.496287, 4.133217], [4.346505, 1.497651, 4.130466], [1.496426, 4.345, 4.133095], [4.34514, 4.346364, 4.130344], [5.840727, -0.0004, 6.186189], [2.923449, 2.92133, 6.126841], [0.0, -0.0, -0.0], [2.9215, 2.9215, -0.0], [-3.4e-05, -0.000174, 4.13178], [2.921466, 2.921326, 4.13178], [2.921474, -9.9e-05, 2.10459], [-4.5e-05, 2.921381, 2.104589], [2.921458, -0.000249, 6.158971], [-2.3e-05, 2.92127, 6.158972]]}}], "superlattice": {"thicknesses_A": {"BaHf₀.₇₅Ti₀.₂₅O₃": 22.7, "SrHfO₃": 26.4}, "atoms_held": [1, 3, 6, 8, 11, 14, 17, 20, 23, 26, 29, 31, 34, 36, 39, 42, 45, 48, 51, 53, 56, 59, 63, 66, 70, 73, 76, 79, 82, 85, 89, 92, 95, 98, 102, 105, 108, 111, 115, 118], "structure_before_relaxing_A": {"symbols": ["O", "O", "O", "O", "O", "O", "O", "O", "O", "O", "O", "O", "O", "O", "O", "O", "O", "O", "O", "O", "O", "O", "O", "O", "O", "O", "O", "O", "O", "O", "O", "O", "O", "Hf", "Hf", "Hf", "Hf", "Hf", "Hf", "Hf", "Hf", "Ti", "Ti", "Ti", "Ba", "Ba", "Ba", "Ba", "Ba", "Ba", "Ba", "Ba", "Ba", "Ba", "Ba", "O", "O", "O", "O", "O", "O", "O", "O", "O", "O", "O", "O", "O", "O", "O", "O", "O", "O", "O", "O", "O", "O", "O", "O", "O", "O", "O", "O", "O", "O", "O", "O", "O", "O", "O", "O", "O", "O", "O", "Hf", "Hf", "Hf", "Hf", "Hf", "Hf", "Hf", "Hf", "Hf", "Hf", "Hf", "Hf", "Hf", "Sr", "Sr", "Sr", "Sr", "Sr", "Sr", "Sr", "Sr", "Sr", "Sr", "Sr", "Sr", "Sr"], "cell": [[5.843, 0.0, 0.0], [0.0, 5.843, 0.0], [-0.00019, -0.00096, 49.094451]], "positions": [[1.458303, 1.466434, 49.092689], [1.458424, 1.467045, 8.261799], [1.458355, 1.466696, 16.52536], [4.375538, 1.458142, 8.26515], [4.375469, 1.457793, 16.528711], [1.467204, 4.38355, 49.092862], [1.467325, 4.384161, 8.261972], [1.467256, 4.383812, 16.525533], [4.384439, 4.375257, 8.265322], [4.38437, 4.374908, 16.528883], [0.002204, 5.1e-05, 2.077372], [0.002135, 5.842702, 10.340933], [0.002066, 5.842353, 18.604494], [2.919482, 2.921322, 2.136719], [2.919413, 2.920973, 10.40028], [2.919344, 2.920624, 18.663841], [1.497792, 1.496287, 4.133217], [1.497723, 1.495938, 12.396778], [1.497654, 1.495589, 20.660339], [4.346505, 1.497651, 4.130466], [4.346436, 1.497302, 12.394027], [4.346367, 1.496953, 20.657588], [1.496426, 4.345, 4.133095], [1.496357, 4.344651, 12.396656], [1.496288, 4.344302, 20.660217], [4.34514, 4.346364, 4.130344], [4.345071, 4.346015, 12.393905], [4.345002, 4.345666, 20.657466], [5.840727, 5.8426, 6.186189], [5.840658, 5.842251, 14.44975], [2.923449, 2.92133, 6.126841], [2.92338, 2.920981, 14.390402], [2.923311, 2.920632, 22.653963], [-0.0, -0.0, 0.0], [5.842931, 5.842651, 8.263561], [5.842862, 5.842302, 16.527122], [2.921431, 2.921151, 8.263561], [2.921362, 2.920802, 16.527122], [5.842966, 5.842826, 4.13178], [5.842897, 5.842477, 12.395341], [5.842828, 5.842128, 20.658902], [2.921466, 2.921326, 4.13178], [2.921397, 2.920977, 12.395341], [2.921328, 2.920628, 20.658902], [2.921474, 5.842901, 2.10459], [2.921405, 5.842552, 10.368151], [2.921336, 5.842203, 18.631712], [5.842955, 2.921381, 2.104589], [5.842886, 2.921032, 10.36815], [5.842817, 2.920683, 18.631711], [2.921458, 5.842751, 6.158971], [2.921389, 5.842402, 14.422532], [-2.3e-05, 2.92127, 6.158972], [5.842908, 2.920921, 14.422533], [5.842839, 2.920572, 22.686094], [1.306074, 1.615439, 24.449516], [1.306074, 1.615439, 32.563257], [1.306074, 1.615439, 40.676998], [4.227574, 1.304141, 25.05694], [4.227574, 1.304141, 33.170681], [4.227574, 1.304141, 41.284422], [4.227764, 1.305101, 0.303712], [1.615046, 4.536939, 24.449516], [1.615046, 4.536939, 32.563257], [1.615046, 4.536939, 40.676998], [4.536546, 4.225641, 25.05694], [4.536546, 4.225641, 33.170681], [4.536546, 4.225641, 41.284422], [4.536736, 4.226601, 0.303712], [0.42078, 0.084081, 26.781663], [0.42078, 0.084081, 34.895404], [0.42078, 0.084081, 43.009145], [2.50034, 3.005581, 26.781663], [2.50034, 3.005581, 34.895404], [2.50034, 3.005581, 43.009145], [1.306074, 1.615439, 29.113811], [1.306074, 1.615439, 37.227552], [1.306074, 1.615439, 45.341293], [4.227574, 1.304141, 28.506387], [4.227574, 1.304141, 36.620128], [4.227574, 1.304141, 44.733869], [1.615046, 4.536939, 29.113811], [1.615046, 4.536939, 37.227552], [1.615046, 4.536939, 45.341293], [4.536546, 4.225641, 28.506387], [4.536546, 4.225641, 36.620128], [4.536546, 4.225641, 44.733869], [5.42184, 5.756999, 22.724793], [5.42184, 5.756999, 30.838534], [5.42184, 5.756999, 38.952275], [5.42184, 5.756999, 47.066016], [3.34228, 2.835499, 30.838534], [3.34228, 2.835499, 38.952275], [3.34228, 2.835499, 47.066016], [5.84281, 5.84204, 24.753228], [5.84281, 5.84204, 32.866969], [5.84281, 5.84204, 40.98071], [2.92131, 2.92054, 24.753228], [2.92131, 2.92054, 32.866969], [2.92131, 2.92054, 40.98071], [2.9215, 2.9215, -0.0], [5.84281, 5.84204, 28.810099], [5.84281, 5.84204, 36.92384], [5.84281, 5.84204, 45.037581], [2.92131, 2.92054, 28.810099], [2.92131, 2.92054, 36.92384], [2.92131, 2.92054, 45.037581], [2.953944, 5.703206, 26.781663], [2.953944, 5.703206, 34.895404], [2.953944, 5.703206, 43.009145], [5.810176, 2.781706, 26.781663], [5.810176, 2.781706, 34.895404], [5.810176, 2.781706, 43.009145], [2.888676, 0.137874, 22.724793], [2.888676, 0.137874, 30.838534], [2.888676, 0.137874, 38.952275], [2.888676, 0.137874, 47.066016], [0.032444, 3.059374, 30.838534], [0.032444, 3.059374, 38.952275], [0.032444, 3.059374, 47.066016]]}, "structure_after_relaxing_A": {"symbols": ["O", "O", "O", "O", "O", "O", "O", "O", "O", "O", "O", "O", "O", "O", "O", "O", "O", "O", "O", "O", "O", "O", "O", "O", "O", "O", "O", "O", "O", "O", "O", "O", "O", "Hf", "Hf", "Hf", "Hf", "Hf", "Hf", "Hf", "Hf", "Ti", "Ti", "Ti", "Ba", "Ba", "Ba", "Ba", "Ba", "Ba", "Ba", "Ba", "Ba", "Ba", "Ba", "O", "O", "O", "O", "O", "O", "O", "O", "O", "O", "O", "O", "O", "O", "O", "O", "O", "O", "O", "O", "O", "O", "O", "O", "O", "O", "O", "O", "O", "O", "O", "O", "O", "O", "O", "O", "O", "O", "O", "Hf", "Hf", "Hf", "Hf", "Hf", "Hf", "Hf", "Hf", "Hf", "Hf", "Hf", "Hf", "Hf", "Sr", "Sr", "Sr", "Sr", "Sr", "Sr", "Sr", "Sr", "Sr", "Sr", "Sr", "Sr", "Sr"], "cell": [[5.843, 0.0, 0.0], [0.0, 5.843, 0.0], [-0.00019, -0.00096, 49.094451]], "positions": [[1.370547, 1.562347, 48.884225], [1.458424, 1.467045, 8.261799], [1.457403, 1.462437, 16.515097], [4.375538, 1.458142, 8.26515], [4.376808, 1.457465, 16.549045], [1.550812, 4.479146, 48.886293], [1.467325, 4.384161, 8.261972], [1.463404, 4.37926, 16.507344], [4.384439, 4.375257, 8.265322], [4.382791, 4.372317, 16.543253], [0.141405, 0.00689, 2.072679], [0.002135, 5.842702, 10.340933], [0.03484, 5.81995, 18.612245], [2.806963, 2.924678, 2.1494], [2.919413, 2.920973, 10.40028], [2.859327, 2.916727, 18.663709], [1.512741, 1.493824, 4.182649], [1.497723, 1.495938, 12.396778], [1.497939, 1.451558, 20.750166], [4.360007, 1.492297, 4.095034], [4.346436, 1.497302, 12.394027], [4.341235, 1.496507, 20.584358], [1.497346, 4.331061, 4.181904], [1.496357, 4.344651, 12.396656], [1.50065, 4.359688, 20.760178], [4.351806, 4.3563, 4.094792], [4.345071, 4.346015, 12.393905], [4.319058, 4.338292, 20.603327], [5.828308, 5.842304, 6.185588], [5.840658, 5.842251, 14.44975], [2.946385, 2.920368, 6.131129], [2.92338, 2.920981, 14.390402], [3.080028, 2.853117, 22.622454], [-0.016912, 0.022457, -0.019314], [5.842931, 5.842651, 8.263561], [5.843517, 5.839526, 16.530993], [2.921431, 2.921151, 8.263561], [2.916026, 2.919928, 16.52895], [5.829893, 5.841004, 4.128495], [5.842897, 5.842477, 12.395341], [5.866668, 5.853708, 20.67434], [2.873159, 2.918808, 4.13966], [2.921397, 2.920977, 12.395341], [2.987041, 2.941209, 20.665393], [2.928781, 5.839578, 2.124744], [2.921405, 5.842552, 10.368151], [2.922395, 5.848027, 18.634686], [5.825391, 2.917299, 2.124444], [5.842886, 2.921032, 10.36815], [5.854831, 2.921932, 18.627129], [2.923431, 5.843115, 6.16466], [2.921389, 5.842402, 14.422532], [-0.012974, 2.921205, 6.164384], [5.842908, 2.920921, 14.422533], [5.868353, 2.941521, 22.651886], [1.343878, 1.59262, 24.578415], [1.306074, 1.615439, 32.563257], [1.308861, 1.613588, 40.674182], [4.260353, 1.315066, 24.961889], [4.227574, 1.304141, 33.170681], [4.23007, 1.307095, 41.285539], [4.281338, 1.368345, 0.15944], [1.680538, 4.574147, 24.480827], [1.615046, 4.536939, 32.563257], [1.612218, 4.534619, 40.675129], [4.56368, 4.211448, 24.984905], [4.536546, 4.225641, 33.170681], [4.534025, 4.229051, 41.286109], [4.479029, 4.291175, 0.162073], [0.392636, 0.044006, 26.7842], [0.42078, 0.084081, 34.895404], [0.419985, 0.089227, 43.004401], [2.543372, 3.025491, 26.763438], [2.50034, 3.005581, 34.895404], [2.503172, 3.008444, 43.008574], [1.298726, 1.621196, 29.083489], [1.306074, 1.615439, 37.227552], [1.280913, 1.643207, 45.328278], [4.219663, 1.291017, 28.493246], [4.227574, 1.304141, 36.620128], [4.210852, 1.290647, 44.757525], [1.621766, 4.537258, 29.109141], [1.615046, 4.536939, 37.227552], [1.6421, 4.566332, 45.325468], [4.553479, 4.206763, 28.520036], [4.536546, 4.225641, 36.620128], [4.555024, 4.210173, 44.754359], [5.571599, 5.830181, 22.703332], [5.423555, 5.76353, 30.838195], [5.42184, 5.756999, 38.952275], [5.474055, 5.772832, 47.054253], [3.338194, 2.827358, 30.833633], [3.34228, 2.835499, 38.952275], [3.281558, 2.859578, 47.071416], [5.880828, 5.81613, 24.758247], [5.84281, 5.84204, 32.866969], [5.842716, 5.842534, 40.978279], [2.9219, 2.90927, 24.731294], [2.92131, 2.92054, 32.866969], [2.921361, 2.920721, 40.980882], [2.941585, 2.942856, 0.011881], [5.839653, 5.838153, 28.811395], [5.84281, 5.84204, 36.92384], [5.85323, 5.842025, 45.029649], [2.930293, 2.923553, 28.801703], [2.92131, 2.92054, 36.92384], [2.912766, 2.920963, 45.039379], [2.949597, 5.710332, 26.730758], [2.953944, 5.703206, 34.895404], [2.954964, 5.6998, 43.01503], [5.829916, 2.774437, 26.773818], [5.810176, 2.781706, 34.895404], [5.810089, 2.779055, 43.014026], [2.94631, 0.073424, 22.611646], [2.887468, 0.141579, 30.831767], [2.888676, 0.137874, 38.952275], [2.913476, 0.121218, 47.09143], [0.035052, 3.05944, 30.830713], [0.032444, 3.059374, 38.952275], [0.009034, 3.043264, 47.090219]]}}, "run_times": ["r²SCAN relaxation of a strained layer in the DFT code, 4 runs (20 atoms): 39 to 93 s each on 16 vCPUs (AMD EPYC, Intel Xeon).", "r²SCAN bands and permittivity of a strained layer in the DFT code, 2 runs (20 atoms): 111 to 141 s each on 16 vCPUs (AMD EPYC, Intel Xeon).", "r²SCAN, HSE06, dielectric-dependent hybrid and spin–orbit levels of a strained layer in the DFT code, 2 runs (20 atoms): 237 to 275 s each on 16 vCPUs (AMD EPYC).", "r²SCAN relaxation of the superlattice (120 atoms): 465 s on 16 vCPUs (Intel Xeon)."]}